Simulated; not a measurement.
{"subject": "Diffusion of Cu as an interstitial along the Σ5 (310)[001] symmetric tilt boundary of ZrN (rock salt)", "series": ["Interstitials diffusing along the Σ5 (310)[001] symmetric tilt boundary of ZrN (rock salt), in which the moving element changes", "Diffusion of Cu as an interstitial along grain boundaries of ZrN (rock salt), in which the boundary changes"], "method": "Plane-wave PAW r²SCAN, at a cutoff of 510 eV, with no spin–orbit coupling, zero-point energy, tunnelling or entropy. The periodic cell has 128 sites and one defect, 8.6 Å from its images. Its size is fixed, as are the atoms at its second boundary, 12.3 Å away. The perfect crystal's cell has 128 sites, and meshes that are about as dense. A learned potential proposed the defect's forms and the hops between them, some of several atoms at once, within about 4.5 Å of the boundary. An optimiser of ours then relaxed on r²SCAN's forces the forms that might be lowest, and the forms and saddles of the lowest routes, aiming at 0.03 eV/Å, on 6 k-points and with a Gaussian smearing of 0.25 eV. Those runs had no spin. Hops in which atoms pass from site to site in a ring round the cell were left out. Each relaxed hop was traced from end to end, in steps that move no atom by more than about 1 Å, so a short one may have no points but its ends and its top. No frequencies were calculated. Each energy is a single point on 34 k-points, with a search for lower electronic states, extrapolated from a smearing of 0.15 eV. There the program solves a few k-points and interpolates to the rest, and the search's trials take a coarser mesh. The other methods are such single points on r²SCAN's deciding structures, on 34 k-points, scaled to their own volume of ZrN: PBEsol (480 eV, lengths × 0.9925) and RPBE (480 eV, lengths × 1.0074). Lengths, charges and moments are r²SCAN's. A route is a chain of hops that carries Cu on without end, at least partly along the named direction, and its migration barrier is its highest point over that defect's lowest form. Each migration barrier counts from the lowest state in its own cell, so where the boundary binds the mover it can have a higher one than the crystal and still carry more.", "known_errors": "In random cases without a gap, a second search, twice as hard and on another potential, changed the easiest direction's value by 0.03 eV on average (2% of the mean value), and by over 0.1 eV in 4 of 32, and the other direction's by 0.02 eV on average (1% of the mean value), and by over 0.1 eV in 3 of 32. In tests, mostly of metals' grain boundaries, a new search in a cell of about twice the area changed the easiest direction's value by 0.15 eV on average (8% of the mean value), and by over 0.1 eV in 7 of 12, and the other direction's by 0.13 eV on average (6% of the mean value), and by over 0.1 eV in 3 of 11. One ordered boundary or interface at 0 K isn't a real one, which is more disordered and has many routes.", "lab_check": "Too few measurements could be compared to pass or fail our migration barriers in conducting compounds. The mean error of r²SCAN was 1.56 eV for 3 loosely measured activation energies of guests in films of TiN (205% of their size, with all of ours too high). Such measurements disagree widely, and a film may have open gaps between its grains.", "clean_boundary": {"method": "r²SCAN", "crystal": "rock salt", "sigma": 5, "disorientation_deg": 36.87, "energy_J_m2": 1.948, "excess_volume_A": 0.68, "work_of_separation_J_m2": 2.19, "roomiest_hole_radius_A": 2.25, "roomiest_hole_radius_in_the_bulk_A": 1.99, "repeat_in_coincidence_cells": 1, "found_by": "A search of 2,754 trials on interatomic potentials, ranked by the learned PET-MAD, varied the grains' slide, the boundary's number of atoms and its repeat, at the crystal's composition. r²SCAN relaxed the lowest candidates, and this is the lowest of those that ended soundly, or the simplest that ties with it. Another form lies within 3% of its energy."}, "doubts": ["Some of these results are doubtful; see the notes after them."], "in_the_perfect_crystal": [{"defect": "Cu as an interstitial", "searched": {"PET-MAD": {"starts": 18, "forms": 1, "paths": 4}, "r²SCAN": {"forms": 1, "paths": 1}}, "forms": [{"form": "A", "Cu": {"neighbours_A": {"N": [2.01, 2.02, 2.02, 2.02], "Zr": [2.32, 2.32, 2.32, 2.32]}, "next_atom_beyond_those_A": 3.81, "Voronoi_volume_A3": 8.6, "Bader_charge_e": 0.38}, "over_the_lowest_form_eV": {"r²SCAN": 0.0}}], "main_hops": [{"hop": 1, "between_forms": ["A", "A"], "atoms_that_move_A": [["Cu", 2.29]], "Cu_at_the_top": {"neighbours_A": {"N": [1.82, 1.82], "Zr": [2.2, 2.2]}, "next_atom_beyond_those_A": 2.8, "Voronoi_volume_A3": 10.0, "Bader_charge_e": 0.19}}], "lowest_route_in_any_direction": {"hops_in_a_repeat": 2, "repeat_A": 3.24, "highest_hop": 1, "migration_barrier_eV": {"PBEsol": 0.89}}}], "at_the_boundary": [{"defect": "Cu as an interstitial", "searched": {"PET-MAD": {"starts": 67, "forms": 21, "paths": 729}, "r²SCAN": {"forms": 3, "paths": 7, "further_tops_looked_at": 10}}, "forms": [{"form": "A", "Cu": {"height_A": 0.73, "neighbours_A": {"N": [1.88, 1.99, 2.17]}, "next_atom_beyond_those_A": 2.49, "Voronoi_volume_A3": 12.3, "Bader_charge_e": -0.08, "moment_muB": 0.0}, "over_the_lowest_form_eV": {"r²SCAN": 0.0}}, {"form": "B", "Cu": {"height_A": 0.72, "neighbours_A": {"N": [1.92, 2.07]}, "next_atom_beyond_those_A": 2.5, "Voronoi_volume_A3": 14.7, "Bader_charge_e": -0.72, "moment_muB": 0.0}, "atoms_between_sites": ["Cu", "N"], "host_atoms_well_off_their_sites": 1, "over_the_lowest_form_eV": {"r²SCAN": 0.98}}, {"form": "C", "Cu": {"height_A": 0.57, "neighbours_A": {"N": [1.94, 1.94]}, "next_atom_beyond_those_A": 2.53, "Voronoi_volume_A3": 14.0, "Bader_charge_e": -0.71, "moment_muB": -0.0}, "atoms_between_sites": ["Cu", "N"], "host_atoms_well_off_their_sites": 1, "over_the_lowest_form_eV": {"r²SCAN": 1.52}}], "main_hops": [{"hop": 1, "between_forms": ["B", "A"], "atoms_that_move_A": [["N", 2.51]], "N_at_the_top": {"height_A": 0.21, "neighbours_A": {"Zr": [2.03, 2.12]}, "next_atom_beyond_those_A": 2.35, "Voronoi_volume_A3": 14.1, "Bader_charge_e": -1.67, "moment_muB": 0.0}, "top_over_its_two_ends_eV": {"r²SCAN": [0.66, 1.65]}, "top_over_the_lowest_form_eV": {"r²SCAN": 1.65}}, {"hop": 2, "between_forms": ["A", "A"], "atoms_that_move_A": [["Cu", 4.59]], "Cu_at_the_top": {"height_A": 0.01, "neighbours_A": {"N": [1.85]}, "next_atom_beyond_those_A": 2.32, "Voronoi_volume_A3": 14.0, "Bader_charge_e": -0.44, "moment_muB": -0.0}, "top_over_its_two_ends_eV": {"r²SCAN": [1.9, 1.9]}, "top_over_the_lowest_form_eV": {"r²SCAN": 1.9}}, {"hop": 3, "between_forms": ["C", "B"], "atoms_that_move_A": [["Cu", 3.3]], "Cu_at_the_top": {"height_A": 0.68, "neighbours_A": {"Zr": [2.4, 2.43, 2.52, 2.59], "N": [2.84, 2.98]}, "next_atom_beyond_those_A": 3.11, "Voronoi_volume_A3": 17.4, "Bader_charge_e": -1.1, "moment_muB": -0.0}, "top_over_its_two_ends_eV": {"r²SCAN": [1.29, 1.83]}, "top_over_the_lowest_form_eV": {"r²SCAN": 2.81}}, {"hop": 4, "between_forms": ["C", "A"], "atoms_that_move_A": [["N", 2.49]], "N_at_the_top": {"height_A": 0.17, "neighbours_A": {"Cu": [1.86], "Zr": [1.97]}, "next_atom_beyond_those_A": 2.39, "Voronoi_volume_A3": 12.7, "Bader_charge_e": -1.66, "moment_muB": -0.0}, "top_over_its_two_ends_eV": {"r²SCAN": [1.33, 2.85]}, "top_over_the_lowest_form_eV": {"r²SCAN": 2.85}}], "lowest_route_along_[001]": {"hops_in_a_repeat": 1, "repeat_A": {"[001]": 4.59, "[1-30]": 0.0}, "highest_hop": 2, "migration_barrier_eV": {"r²SCAN": 1.9, "PBEsol": 2.27, "RPBE": 1.82}}, "lowest_route_along_[1-30]": {"hops_in_a_repeat": 6, "repeat_A": {"[001]": 0.0, "[1-30]": 7.25}, "highest_hop": 4, "migration_barrier_eV": {"r²SCAN": 2.85, "PBEsol": 3.03, "RPBE": 2.63}}}], "result": {"in the perfect crystal": {"migration_barrier_eV": {"PBEsol": 0.89}}, "along [001]": {"migration_barrier_eV": {"r²SCAN": 1.9, "PBEsol": 2.27, "RPBE": 1.82}}, "along [1-30]": {"migration_barrier_eV": {"r²SCAN": 2.85, "PBEsol": 3.03, "RPBE": 2.63}}, "segregation_energy_eV_negative_if_bound": {"r²SCAN": -6.09, "PBEsol": -6.21, "RPBE": -5.88}, "easiest_top_over_the_lowest_state_in_the_perfect_crystal_eV": {"r²SCAN": -4.19, "PBEsol": -3.94, "RPBE": -4.06}, "easiest_direction_less_the_perfect_crystal_eV": {"PBEsol": 1.39}, "with_the_segregation_energy_counted": {"about": "That difference plus the segregation energy is the change in the activation energy of the flux that this defect carries, while it's dilute and in equilibrium with the perfect crystal. A strongly bound one soon fills its sites, and then gains less. Another defect may carry more.", "easiest_direction_less_the_perfect_crystal_eV": {"r²SCAN": -4.96, "PBEsol": -4.83, "RPBE": -4.77}, "agreement": "The methods agree on the sign. In r²SCAN, PBEsol and RPBE that flux has a lower activation energy along the boundary. They span 0.19 eV, or 4% of the largest."}, "log10_rates": {"about": "The common logarithm of (kT/h) exp(−E/kT), per second, with that migration barrier as E. The prefactor is assumed, and entropies and correlation are left out, so it may be off by a few powers of ten. It's for a defect that is already there.", "at_100_C": {"easiest direction": {"r²SCAN": -12.8, "PBEsol": -17.8, "RPBE": -11.7, "spread": 6.1}, "perfect crystal": {"r²SCAN": 2.6, "PBEsol": 0.9, "RPBE": 3.4, "spread": 2.5}}, "at_400_C": {"easiest direction": {"r²SCAN": -1.1, "PBEsol": -3.8, "RPBE": -0.5, "spread": 3.3}, "perfect crystal": {"r²SCAN": 7.5, "PBEsol": 6.5, "RPBE": 7.9, "spread": 1.4}}}}, "structures": {"of": "Cu as an interstitial, at the boundary, relaxed in r²SCAN", "cell_A": [[4.5859, 7.2509, 0.0], [-4.5859, 7.2509, 0.0], [0.0, 0.0, 24.5682]], "boundary_at_z_A": 12.28, "symbols": "Zr N Zr N N Zr N Zr Zr N Zr N N Zr N Zr N Zr Zr N N Zr N Zr N Zr N Zr Zr N Zr N Zr N Zr N N Zr Zr N N Zr N Zr Zr N Zr N N Zr Zr N N Zr N Zr N Zr N Zr Zr N Zr N Zr N Zr N N Zr Zr N N Zr Zr N N Zr N Zr N Zr N Zr Zr N Zr N Zr N Zr N N Zr Zr N N Zr N Zr Zr N Zr N N Zr Zr N N Zr N Zr N Zr N Zr Zr N Zr N Zr N Zr N N Zr Zr N Cu", "lowest_form_A": [[1.15, 7.18, 0.69], [3.44, 7.19, 0.69], [3.44, 4.85, 1.14], [1.15, 4.95, 1.34], [1.15, 1.32, 23.23], [3.44, 1.22, 23.43], [3.44, 3.56, 23.88], [1.15, 3.55, 23.88], [1.15, 14.43, 0.69], [3.44, 14.44, 0.69], [3.44, 12.1, 1.14], [1.15, 12.2, 1.34], [1.15, 8.57, 23.23], [3.44, 8.47, 23.43], [3.44, 10.81, 23.88], [1.15, 10.8, 23.88], [3.44, 2.9, 2.3], [1.15, 2.89, 2.31], [3.44, 0.71, 2.76], [1.15, 0.68, 2.79], [3.44, 5.75, 3.51], [1.14, 5.77, 3.54], [1.14, 3.61, 4.34], [3.45, 3.6, 4.38], [3.44, 1.41, 5.0], [1.15, 1.38, 5.03], [1.15, 6.45, 5.71], [3.43, 6.51, 5.76], [1.15, 4.3, 6.47], [3.44, 4.35, 6.54], [3.44, 2.16, 7.21], [1.15, 2.15, 7.22], [1.14, 7.19, 7.86], [3.44, 7.17, 7.9], [3.45, 5.03, 8.74], [1.14, 5.05, 8.73], [3.44, 2.89, 9.43], [1.14, 2.9, 9.38], [3.47, 0.69, 9.93], [1.14, 0.57, 9.85], [3.44, 5.87, 10.94], [1.15, 6.01, 11.15], [1.14, 3.54, 11.62], [3.36, 3.46, 11.65], [3.42, 0.11, 12.94], [1.15, -0.04, 12.97], [1.15, 2.47, 13.79], [3.45, 2.34, 13.7], [1.15, 4.43, 14.64], [3.47, 4.43, 14.66], [1.15, 6.57, 15.06], [3.44, 6.62, 15.1], [1.15, 1.53, 15.88], [3.46, 1.5, 15.86], [3.44, 3.64, 16.67], [1.15, 3.7, 16.74], [1.15, 5.87, 17.34], [3.44, 5.87, 17.35], [3.44, 0.8, 18.05], [1.15, 0.74, 18.07], [3.44, 2.96, 18.8], [1.15, 2.89, 18.86], [1.15, 5.07, 19.54], [3.44, 5.09, 19.56], [3.44, 0.02, 20.19], [1.15, 0.04, 20.22], [1.15, 2.18, 21.03], [3.44, 2.17, 21.03], [1.15, 4.33, 21.78], [3.44, 4.36, 21.83], [1.14, 6.54, 22.25], [3.44, 6.56, 22.26], [3.44, 10.15, 2.3], [1.15, 10.14, 2.31], [3.44, 7.96, 2.76], [1.15, 7.93, 2.8], [3.44, 13.0, 3.51], [1.15, 13.02, 3.54], [1.14, 10.86, 4.34], [3.43, 10.85, 4.38], [3.44, 8.66, 5.0], [1.15, 8.63, 5.03], [1.14, 13.7, 5.72], [3.45, 13.76, 5.76], [1.15, 11.54, 6.48], [3.44, 11.6, 6.54], [3.44, 9.41, 7.21], [1.15, 9.4, 7.24], [1.15, 14.45, 7.85], [3.44, 14.42, 7.9], [3.43, 12.28, 8.74], [1.14, 12.29, 8.76], [3.44, 10.14, 9.43], [1.14, 10.08, 9.52], [3.4, 7.94, 9.93], [1.15, 7.88, 9.97], [3.44, 13.12, 10.94], [1.14, 13.07, 11.09], [1.14, 10.85, 11.6], [3.52, 10.71, 11.65], [3.45, 7.36, 12.94], [1.15, 7.32, 12.98], [1.15, 9.67, 13.49], [3.43, 9.59, 13.7], [1.15, 11.63, 14.61], [3.42, 11.68, 14.66], [1.15, 13.81, 15.08], [3.44, 13.87, 15.1], [1.15, 8.77, 15.85], [3.42, 8.75, 15.86], [3.44, 10.89, 16.67], [1.15, 10.93, 16.71], [1.15, 13.11, 17.34], [3.43, 13.12, 17.35], [3.44, 8.05, 18.05], [1.15, 7.99, 18.09], [3.43, 10.21, 18.8], [1.15, 10.14, 18.85], [1.15, 12.32, 19.54], [3.44, 12.34, 19.56], [3.44, 7.27, 20.19], [1.15, 7.29, 20.22], [1.15, 9.44, 21.03], [3.44, 9.42, 21.04], [1.15, 11.58, 21.77], [3.44, 11.62, 21.83], [1.14, 13.79, 22.25], [3.44, 13.81, 22.26], [1.15, 1.37, 11.56]], "top_of_the_easiest_route_A": [[1.15, 7.18, 0.69], [3.44, 7.19, 0.69], [3.44, 4.85, 1.14], [1.15, 4.95, 1.34], [1.15, 1.32, 23.23], [3.44, 1.22, 23.43], [3.44, 3.56, 23.88], [1.15, 3.55, 23.88], [1.15, 14.43, 0.69], [3.44, 14.44, 0.69], [3.44, 12.1, 1.14], [1.15, 12.2, 1.34], [1.15, 8.57, 23.23], [3.44, 8.47, 23.43], [3.44, 10.81, 23.88], [1.15, 10.8, 23.88], [3.44, 2.92, 2.3], [1.14, 2.9, 2.31], [3.44, 0.73, 2.74], [1.14, 0.69, 2.79], [3.44, 5.77, 3.52], [1.14, 5.79, 3.54], [1.14, 3.64, 4.34], [3.43, 3.62, 4.37], [3.43, 1.43, 5.01], [1.14, 1.41, 5.01], [1.14, 6.48, 5.71], [3.43, 6.55, 5.76], [1.13, 4.32, 6.47], [3.43, 4.38, 6.51], [3.43, 2.2, 7.22], [1.14, 2.19, 7.23], [1.13, 7.26, 7.85], [3.43, 7.24, 7.89], [3.42, 5.09, 8.68], [1.13, 5.09, 8.69], [3.42, 2.96, 9.44], [1.14, 2.9, 9.5], [3.39, 0.73, 9.93], [1.14, 0.72, 9.93], [3.41, 5.98, 10.9], [1.14, 6.03, 11.04], [1.16, 3.69, 11.58], [3.4, 3.85, 11.57], [3.35, -0.7, 12.92], [1.14, -0.21, 12.97], [1.18, 2.46, 13.47], [3.48, 2.59, 13.74], [1.18, 4.31, 14.64], [3.44, 4.44, 14.69], [1.13, 6.54, 15.04], [3.44, 6.61, 15.14], [1.18, 1.48, 15.84], [3.46, 1.46, 15.86], [3.46, 3.6, 16.68], [1.17, 3.63, 16.73], [1.15, 5.82, 17.35], [3.45, 5.83, 17.4], [3.45, 0.76, 18.02], [1.15, 0.7, 18.1], [3.44, 2.91, 18.81], [1.16, 2.86, 18.86], [1.15, 5.04, 19.56], [3.45, 5.05, 19.58], [3.45, 0.0, 20.18], [1.15, 0.01, 20.23], [1.15, 2.16, 21.04], [3.44, 2.15, 21.05], [1.15, 4.31, 21.78], [3.44, 4.35, 21.82], [1.15, 6.53, 22.26], [3.44, 6.54, 22.28], [3.44, 10.16, 2.29], [1.15, 10.15, 2.31], [3.43, 7.98, 2.75], [1.14, 7.94, 2.79], [3.43, 13.02, 3.52], [1.14, 13.04, 3.54], [1.14, 10.89, 4.34], [3.44, 10.86, 4.37], [3.43, 8.68, 5.0], [1.14, 8.66, 5.01], [1.14, 13.73, 5.71], [3.43, 13.79, 5.75], [1.14, 11.57, 6.48], [3.43, 11.63, 6.51], [3.43, 9.45, 7.2], [1.13, 9.44, 7.23], [1.14, 14.51, 7.84], [3.43, 14.47, 7.86], [3.42, 12.32, 8.71], [1.13, 12.34, 8.7], [3.42, 10.18, 9.44], [1.12, 10.13, 9.54], [3.43, 7.99, 9.91], [1.14, 7.96, 9.91], [3.42, 13.06, 10.83], [1.1, 13.23, 11.0], [1.16, 10.96, 11.57], [3.45, 10.87, 11.62], [3.47, 7.24, 12.95], [1.1, 7.09, 12.96], [1.24, 9.81, 13.56], [3.49, 9.51, 13.62], [1.15, 11.61, 14.68], [3.49, 11.54, 14.68], [1.17, 13.79, 15.09], [3.45, 13.78, 15.19], [1.16, 8.74, 15.83], [3.45, 8.7, 15.84], [3.46, 10.84, 16.73], [1.16, 10.89, 16.74], [1.16, 13.07, 17.36], [3.45, 13.07, 17.38], [3.45, 8.02, 18.04], [1.16, 7.95, 18.09], [3.45, 10.16, 18.83], [1.16, 10.11, 18.87], [1.16, 12.29, 19.56], [3.45, 12.3, 19.58], [3.44, 7.24, 20.19], [1.15, 7.26, 20.23], [1.15, 9.41, 21.03], [3.44, 9.4, 21.06], [1.15, 11.56, 21.78], [3.44, 11.61, 21.82], [1.15, 13.78, 22.26], [3.44, 13.8, 22.27], [3.83, 1.49, 12.3]]}, "notes_on_the_results": {"doubts": ["For Cu as an interstitial, at the boundary: in r²SCAN, the cell without the defect is magnetic, which may be an artefact."]}, "run_times": ["search for forms and paths on the learned potential PET-MAD (129 atoms): 3,397 s on 16 vCPUs (AMD EPYC).", "r²SCAN relaxations of forms, paths and saddles in the DFT code, 9 runs (129 atoms): 17 to 129 s each on one H100.", "force constants on the learned potential PET-MAD, from which DFT's optimiser starts, 5 runs (129 atoms): 39 to 82 s each on 8 vCPUs (AMD EPYC, Intel Xeon).", "search for forms and paths on the learned potential PET-MAD, 11 runs (129 atoms): 3 to 1,719 s each on 8 vCPUs (AMD EPYC, Intel Xeon).", "r²SCAN single point, with a search for lower electronic states, in the DFT code, 9 runs (129 atoms): 36 to 166 s each on one H100.", "PBEsol stresses of the perfect crystal, for its lattice, in the DFT code (2 atoms): 11 s on 16 vCPUs (Intel Xeon).", "PBEsol single point, with a search for lower electronic states, in the DFT code, 8 runs (128 to 129 atoms): 20 to 36 s each on one H100.", "RPBE stresses of the perfect crystal, for its lattice, in the DFT code (2 atoms): 7 s on 16 vCPUs (AMD EPYC).", "RPBE single point, with a search for lower electronic states, in the DFT code, 8 runs (128 to 129 atoms): 21 to 41 s each on one H100.", "r²SCAN single point, with a search for lower electronic states, in the DFT code, 2 runs (128 atoms): 346 to 2,246 s each on 16 vCPUs (AMD EPYC).", "r²SCAN relaxations of forms, paths and saddles in the DFT code, 2 runs (129 atoms): 821 to 831 s each on 8 vCPUs (AMD EPYC 9755)."]}